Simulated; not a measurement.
{"formula": "SnPO3F", "space_group": "P2_1/c", "property": "point defect", "of": {"defect": "interstitial F"}, "method": {"name": "HSE06 supercell at one k-point, with the atoms held where r²SCAN+rVV10 left them after a search in PBEsol, and corrected for its size", "program": "VASP 6.6.1, with our DFT code for the band gap and the permittivities, and pydefect 0.10.1 for the correction", "known_error": "This sort of defect wasn't checked systematically, but donors' levels deeper than 0.1 eV were 0.3 eV from measured ones on average, and anion vacancies' 0.5 eV."}, "notes": ["Charges from +1 to −1 were calculated, in a supercell of 96 atoms whose images lie 10.3 Å apart. There, at one mean-value k-point, away from Γ, VASP relaxed nine defect structures with PBEsol, and then, with r²SCAN+rVV10, the best at each charge that the defect held. A relaxation stops, often at its first step in the second functional, once it is predicted to gain under 4 meV more in the first or 8 meV in the second, and that gain is counted. One that runs out of steps may have up to 50 meV left. The size correction (after Kumagai and Oba) uses a static permittivity of 7.8 to 8.9 by axis.", "Only its likeliest places were calculated, so a lower one may have been missed. Only the nearest neighbours are listed, so longer bonds may be left out.", "The remaining notes are on the crystal's structure and ground state.", "The gap in r²SCAN+rVV10 is typically 20 to 30% too narrow, by our tests."], "caution": "Some of these results are doubtful; see the notes after them.", "structure": {"cell": {"a": 4.623, "b": 12.443, "c": 6.099, "beta": 98.1}, "sites": [["Sn", "4e", 0.0289, 0.1249, 0.2655], ["P", "4e", 0.4029, 0.6483, 0.8419], ["O", "4e", 0.2132, 0.7302, 0.7071], ["O", "4e", 0.2401, 0.5752, 0.9829], ["O", "4e", 0.3138, 0.1948, 0.5387], ["F", "4e", 0.4998, 0.5718, 0.6614]], "relaxed_in": "r²SCAN+rVV10", "starting_structure": "a calculated one from the Materials Project"}, "values": {"host_band_gap_eV": 4.45, "stable_charges": [1, -1], "transition_levels": [{"charges": "+1/-1", "above_valence_band_eV": 1.75, "below_conduction_band_eV": 2.71}]}, "ground_state": {"method": "r²SCAN+rVV10", "program": "our DFT code", "energy_above_hull_meV_per_atom": 0, "magnetic_order": "none"}, "notes_on_the_results": {"notes": ["VASP then ran HSE06 on three of the defect's structures and on the perfect cell, with the atoms held. Those are the states that were stable in r²SCAN or might become so, and the hybrid hasn't tested any other charge. The valence-band top is the perfect cell's highest level, moved by r²SCAN's step from its k-point to the true top, and the gap of 4.5 eV is HSE06's by our DFT code. These values leave out spin–orbit coupling, which narrows the ground state's gap by 0.02 eV.", "As the Fermi level rises through the gap, the defect's charge goes from +1 to −1. (+1/−1) lies 1.75 eV above the valence-band top and 2.71 eV below the conduction-band bottom. It takes more than one electron at once (negative U), and there the charge 0 lies 0.49 eV higher.", "Counting from the valence-band top, the study from r²SCAN+rVV10's energies, in the same gap, has (+1/−1) at 1.62 eV.", "At a charge of −1, it has 2 Sn at 2.15 to 2.21 Å, 2 F at 2.44 to 2.55 Å and 2 O at 2.60 Å. At a charge of +1, it has 1 Sn at 1.91 Å.", "HSE06 often makes so wide a gap too narrow, by a few tenths of an eV or, in the widest, by over 2 eV, so levels may lie further from one edge or both than is given, and one just inside the true gap may be missed."]}, "run_times": {"this_property": ["Our DFT code, r²SCAN single point (24 atoms, 24 k-points): 14 s on 4 vCPUs (AMD EPYC).", "Our DFT code, r²SCAN single point (24 atoms, 112 k-points): 11 s on 16 vCPUs (AMD EPYC).", "Our DFT code, r²SCAN single point with band energies, 3 runs (24 atoms): from 7 s (24 k-points, bands at 24 k-points) to 13 s (56 k-points, bands at 4 k-points) on 16 vCPUs (AMD EPYC), summing to 33 s.", "Our DFT code, HSE06 single point with band energies (24 atoms, 18 k-points, bands at 1 k-point): 2.1 min on 16 vCPUs (AMD EPYC).", "Our DFT code, r²SCAN DFPT Γ-point phonons, permittivity and Born charges with their ground state (24 atoms, 24 k-points, further k-points of its own for the field's response): 65 s on 16 vCPUs (AMD EPYC).", "pydefect, finite-size charge corrections, 13 runs: 2 to 4 s each on 4 vCPUs (AMD EPYC), summing to 36 s.", "Its runs, timed or not, include those on the perfect crystal, and the semilocal search for the defect's structures."]}}